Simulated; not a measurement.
{"formula": "Cs8Ga5H15", "space_group": "Fd-3", "property": "surface energy and band edges", "of": {"face": "(1 1 1)", "terminations": ["H, with 3 Cs at 0.74 Å beneath it as cut", "3 H, with 3 H at 0.24 Å and 3 Ga at 1.05 Å beneath it as cut"]}, "method": {"name": "r²SCAN on a slab", "program": "dft"}, "notes": ["The cut breaks 23.2 Cs–H (3.03 to 3.78 Å) bonds per nm², for the two new faces together.", "The slab's two sides differ, so its energy and stress are their means, and any pair of numbers is in the order of the terminations.", "The slab is bare and stoichiometric. A learned potential (PET-OMat) chose its cut.", "The remaining notes are on the crystal's structure and ground state.", "The gap in r²SCAN is typically 20 to 30% too narrow, by our tests."], "caution": "Some of these results are doubtful; see the notes after them.", "values": {"mean_surface_energy_J_per_m2": null, "ionisation_energy_eV": null, "electron_affinity_eV": null}, "structure": {"origin_choice": 2, "cell": {"a": 17.268}, "sites": [["Cs", "16c", 0, 0, 0], ["Cs", "48f", 0.4496, 0.125, 0.125], ["Ga", "8a", 0.125, 0.125, 0.125], ["Ga", "32e", 0.2082, 0.2082, 0.2082], ["H", "8b", 0.625, 0.625, 0.625], ["H", "16d", 0.5, 0.5, 0.5], ["H", "96g", 0.0451, 0.0572, 0.3015]], "relaxed_in": "r²SCAN", "starting_structure": "a measured one, of the deuterated compound, from the Crystallography Open Database", "slab": {"atoms": 168, "thickness_A": 29.9, "surface_cell": {"a": 12.21, "b": 12.21, "gamma": 120.0}}}, "ground_state": {"method": "r²SCAN", "program": "dft", "energy_above_hull_meV_per_atom": 0, "magnetic_order": "none"}, "notes_on_the_results": {"notes": ["As cut, the slab has an electric field inside, from a polar cut or from charge that passes between its sides, and it wasn't relaxed. Another termination of this face needn't have one. Such a field tilts a slab's levels, and makes its energy depend on its thickness. So its figures are unreliable, and none is given as a value."], "on_the_method": {"known_error": "None applies, since it gives no value."}}, "run_times": {"this_property": ["The learned potential PET-OMat, first guess at the structure, which DFT may not use (56 atoms): 12 s on 4 vCPUs (AMD EPYC).", "The learned potential PET-OMat, screening and relaxations of candidate slabs, 4 runs: from 3.5 min (at most 128 atoms, 1 face) to 8.3 min (at most 200 atoms, 3 faces) on 16 vCPUs (Intel Xeon), summing to 26 min.", "r²SCAN single point, 14 runs: from 15 s (56 atoms, 16 k-points) to 8.8 min (168 atoms, 25 k-points, cell with vacuum) on 16 vCPUs (AMD EPYC), summing to 28 min.", "r²SCAN single point, 2 runs (56 atoms, 12 k-points): 34 to 47 s each on 4 vCPUs (AMD EPYC).", "r²SCAN relaxation in a fixed cell, 5 runs (cell with vacuum): from 63 s (112 atoms, 4 k-points, 7 steps) to 5.6 min (168 atoms, 4 k-points, 14 steps) on 16 vCPUs, summing to 13 min.", "r²SCAN single point with band energies, 2 runs (168 atoms, 4 k-points, cell with vacuum): 5.1 min (bands at 12 k-points) and 5.8 min (bands at 14 k-points) on 16 vCPUs (AMD EPYC).", "r²SCAN single point with band energies (56 atoms, 2×2×2 k-mesh, bands at 1 k-point): 20 s on 4 vCPUs (AMD EPYC).", "HSE06 single point with band energies (56 atoms, 2×2×2 k-mesh, bands at 2 k-points): 34 s on 32 vCPUs (AMD EPYC).", "Together these used 21 vCPU-hours.", "These runs were for 5 cuts of its faces together."]}}